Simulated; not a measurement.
{"capacitor": "A film of polar (Pca2₁) HfO₂ (001), 8 cation planes thick, at the polar bulk's lattice, between Ti-ended TiN(111) electrodes, with 1/2 H added for each outermost cation at the top face", "model": "It's a periodic stack at 0 K, which starts as one domain with abrupt, coherent interfaces, though the search may move their outermost anions. One slab of the electrode joins the film's top to the next image's bottom, which shorts the capacitor. The cell's area is 78.5 Å², each plane has 6 of the film's cations, and the electrodes are strained onto it. Unless a change is named, the film starts stoichiometric, with each face ending in half of a plane of O, one for each outermost cation. Polarisation is counted from the cubic fluorite's, with every O kept between its two planes of cations.", "method": "Plane-wave PAW DFT in VASP 6.6.1 at 520 eV, with 2 irreducible k-points, Gaussian smearing of 0.15 eV and no spin. For each face the learned potential PET-MAD proposed structures, from a basin-hopping search of the registry and the outermost atoms' places, at one orientation of the electrode. Where it found several low ones, they were ranked by three DFT steps each, in a film of 6 cation planes whose middle was held as in the bulk. The whole stack's atoms and its third cell vector were then relaxed in r²SCAN+rVV10, with PET-MAD proposing the steps. Every other method is a single point on that structure. A barrier is the distance from the Fermi level to the film's band edge, extrapolated to its outermost cations along the straight line of the electrostatic potential at its middle's atoms, whose slope is the field. In a polar (001) fluorite that line is fitted with a tail from each face, which falls to 31% a plane, so its field is the one that the middle would have without the faces' distortions. r²SCAN+rVV10's edges are those of a crystal that repeats the film's middle, on a Γ-centred mesh and without spin–orbit coupling. Each other method's edges are those, moved by its difference from r²SCAN+rVV10 in the bulk. r²SCAN+rVV10, PBEsol, LDA and RPBE, whose gaps are too small, are each self-consistent in the whole stack, as is TASK, whose gap is wider. The values with HSE06's edges keep r²SCAN+rVV10's potential and Fermi level in the stack. The polarisation is the Berry phase of the crystal that repeats the middle, and the displacement field adds the electrons' response to the film's field, by PBEsol's optical permittivity. A layer's offset is null where it lacks a fifth or more of the bulk's anions. A contact is a pair within 1.2 times the sum of its covalent radii, and isn't a bond where anions lie between two metals.", "known_errors": "These ideal interfaces miss our marks against measured ones, which are rough, oxidised and full of defects. Our 52 barriers with HSE06's edges are a mean of 0.6 eV (28%) off, counting three that we couldn't calculate as wholly wrong, and their changes between electrodes 0.47 eV (94%), with 71% of signs right. In GaN the Fermi level always came out too near the valence band, by up to 1.2 eV. In our own tests, HSE06 in the whole stack differed from its edges alone by a mean of 0.15 eV, and by up to 0.7 (25%). An electrode twice as thick moved two stacks' barriers by up to 0.07 eV (3%), and Quantum ESPRESSO matched VASP's PBEsol barriers to a mean of 0.01 eV (under 1%). The barriers' changes on switching also miss our mark. Eight are a mean of 0.7 eV (130%) from measured ones, which is worse than guessing no change. SrRuO₃'s screening length on BaTiO₃ is 2.1 and 3.4 times two measured ones. An electrode twice as thick moved two stacks' changes by 0.05 eV (14 and 10%). The four built-in voltages that we checked against measurements were a mean of 1.3 V (about 190%) off, and two had the wrong sign. These energies have no measured values to be checked against. Faces of nearly the same energy can have very different barriers, and the search can miss a lower one. Between HfO₂, Hf₀.₅Zr₀.₅O₂ and ZrO₂ on one electrode, beyond the usual shift between those films, 30% of the barriers differed by over 0.25 eV (14% of their mean), and the worst by 2.5 eV, which can reverse the change on switching. So such a difference may come from the face that was found, and not from the film or electrode.", "numerical_checks": {"polarised_upwards": "The relaxation took 11 DFT points, and left a largest force of 0.020 eV/Å. With the faces' tails fitted, r²SCAN+rVV10's voltage across the film, as the top's barrier less the bottom's, is 0.46 V, where a plain line gives 0.32. A single point with spin ended with moments of up to 0.28 µB, on Ti, and an energy 0.067 eV a cell lower. A finer k-mesh moves PBEsol's barriers by up to 0.007 eV (0.2% of its gap), and the voltage across the film from 0.453 to 0.455 V (by 1%). Spin moves r²SCAN+rVV10's barriers by up to 0.022 eV (0.4% of its gap), and the voltage across the film from 0.460 to 0.478 V (by 4%).", "polarised_downwards": "The relaxation took 6 DFT points, and left a largest force of 0.019 eV/Å. With the faces' tails fitted, r²SCAN+rVV10's voltage across the film, as the top's barrier less the bottom's, is -0.09 V, where a plain line gives 0.04. A single point with spin ended with moments of up to 0.22 µB, on Ti, and an energy 0.008 eV a cell lower. A finer k-mesh moves PBEsol's barriers by up to 0.009 eV (0.2% of its gap), and the voltage across the film from -0.091 to -0.083 V (by 9%). Spin moves r²SCAN+rVV10's barriers by up to 0.005 eV (0.1% of its gap), and the voltage across the film from -0.087 to -0.096 V (by 10%)."}, "the_film's_bulk": {"lattice": "stress-free", "atoms_in_its_cell": 12, "that_cell's_r²SCAN+rVV10_edges_A": [5.221, 5.012, 5.035], "angles_deg": [90.0, 90.0, 90.0], "gaps_eV": {"r²SCAN+rVV10": 4.95, "PBEsol": 4.36, "LDA": 4.28, "RPBE": 4.54, "TASK": 5.82, "HSE06": 6.12}, "the_polar_phase's_r²SCAN+rVV10_polarisation_across_the_film_uC_per_cm2": 54.8, "its_PBEsol_optical_permittivity": 5.0}, "the_electrodes": {"crystal": "rock-salt TiN", "face": "Ti-ended TiN(111)", "r²SCAN+rVV10_bulk_a_b_c_A": [4.222, 4.222, 4.222], "principal_strains_to_fit_the_film_percent": [1.0, 0.7], "atomic_planes": 7, "atoms_in_its_first_plane": {"Ti": 10}}, "on_switching": {"about": "Each polarity has its own lowest interfaces, so these include any change in their bonding or registry, which a real electrode may not follow. The effective screening length is ε₀ times the barrier's change over the displacement field's, and is negative where that bonding outweighs the imperfect screening.", "the_bottom_electrode": {"electron_barrier_with_the_polarisation_pointing_away_less_towards_it_eV": {"r²SCAN+rVV10": -0.05, "PBEsol": -0.09, "LDA": -0.08, "RPBE": -0.07, "TASK": -0.03, "the_methods_agree_in_sign": "too close to tell", "PBEsol_on_a_finer_k-mesh": -0.08, "r²SCAN+rVV10_with_spin": -0.08}, "r²SCAN+rVV10_effective_screening_length_A": -0.004}, "the_top_electrode": {"electron_barrier_with_the_polarisation_pointing_away_less_towards_it_eV": {"r²SCAN+rVV10": -0.49, "PBEsol": -0.46, "LDA": -0.45, "RPBE": -0.47, "TASK": -0.55, "the_methods_agree_in_sign": "yes", "PBEsol_on_a_finer_k-mesh": -0.45, "r²SCAN+rVV10_with_spin": -0.5}, "r²SCAN+rVV10_effective_screening_length_A": -0.038}, "built-in_voltage_as_the_top's_electron_barrier_less_the_bottom's_interpolated_to_no_displacement_field_V": {"r²SCAN+rVV10": 0.18, "PBEsol": 0.17, "LDA": 0.18, "RPBE": 0.17, "TASK": 0.17, "the_methods_agree_in_sign": "yes"}, "mean_of_the_two_electron_barriers_upwards_less_downwards_eV": {"r²SCAN+rVV10": 0.22, "PBEsol": 0.19, "LDA": 0.18, "RPBE": 0.2, "TASK": 0.26, "the_methods_agree_in_sign": "yes"}, "energy_polarised_upwards_less_downwards_J_per_m2": {"r²SCAN+rVV10": -0.03, "PBEsol": -0.01, "LDA": 0.0, "RPBE": -0.02, "the_methods_agree_in_sign": "too close to tell", "PBEsol_on_a_finer_k-mesh": -0.02, "r²SCAN+rVV10_with_spin": -0.04}, "r²SCAN+rVV10_voltage_on_the_top_electrode_that_would_make_both_equally_stable_to_first_order_V": 0.03}, "what_the_change_does": {"about": "These are against the same capacitor with no change. The changed face was searched afresh, so they include any change in its reconstruction or registry, which can outweigh a small change's own effect. The H comes from H₂ at 0 K, with no zero-point energy or correction of the molecule's binding.", "without_the_change": "It stays polar, with 101% of the bulk's polarisation across its middle.", "polarised_upwards": {"outcome": "It stays polar, with 106% of the bulk's polarisation across its middle.", "shift_of_the_top's_electron_barrier_eV": {"r²SCAN+rVV10": 0.41, "PBEsol": 0.38, "LDA": 0.38, "RPBE": 0.38, "TASK": 0.44, "the_methods_agree_in_sign": "yes"}, "energy_of_the_change_eV_for_each_atom_added": {"r²SCAN+rVV10": -0.89, "PBEsol": -0.89, "LDA": -1.06, "RPBE": -0.58, "the_methods_agree_in_sign": "yes", "PBEsol_on_a_finer_k-mesh": -0.89, "r²SCAN+rVV10_with_spin": -0.9}}, "polarised_downwards": {"outcome": "It stays polar, with 101% of the bulk's polarisation across its middle.", "shift_of_the_top's_electron_barrier_eV": {"r²SCAN+rVV10": 0.04, "PBEsol": 0.06, "LDA": 0.07, "RPBE": 0.04, "TASK": 0.0, "the_methods_agree_in_sign": "too close to tell"}, "energy_of_the_change_eV_for_each_atom_added": {"r²SCAN+rVV10": -0.84, "PBEsol": -0.87, "LDA": -1.05, "RPBE": -0.56, "the_methods_agree_in_sign": "yes", "PBEsol_on_a_finer_k-mesh": -0.86, "r²SCAN+rVV10_with_spin": -0.82}}}, "polarised_upwards": {"outcome": "It stays polar, with 106% of the bulk's polarisation across its middle.", "between_the_outermost_cation_planes_A": 17.54, "barriers_at_the_bottom_and_top_eV": {"HSE06's edges on r²SCAN+rVV10's line-up": {"for_electrons": [1.64, 2.1], "for_holes": [4.52, 4.06]}, "r²SCAN+rVV10": {"for_electrons": [1.22, 1.68], "for_holes": [3.77, 3.31]}, "PBEsol": {"for_electrons": [1.03, 1.48], "for_holes": [3.37, 2.92]}, "LDA": {"for_electrons": [0.97, 1.42], "for_holes": [3.35, 2.9]}, "RPBE": {"for_electrons": [1.13, 1.58], "for_holes": [3.46, 3.01]}, "TASK": {"for_electrons": [1.6, 2.08], "for_holes": [4.25, 3.78]}, "PBEsol_on_a_finer_k-mesh": {"for_electrons": [1.03, 1.48], "for_holes": [3.38, 2.92]}, "r²SCAN+rVV10_with_spin": {"for_electrons": [1.19, 1.67], "for_holes": [3.79, 3.31]}}, "upward_field_in_the_film_MV_per_cm": {"r²SCAN+rVV10": 2.6, "PBEsol": 2.6, "LDA": 2.6, "RPBE": 2.6, "TASK": 2.7}, "r²SCAN+rVV10_in_the_middle": {"upward_polarisation_of_its_structure_at_no_field_uC_per_cm2": 58.1, "upward_displacement_field_uC_per_cm2": 59.3, "strain_across_the_film_percent": -0.2}, "r²SCAN+rVV10_cation_planes_from_the_bottom": {"height_A": [0.0, 2.49, 5.0, 7.52, 10.03, 12.54, 15.05, 17.54], "cations'_offset_above_their_layer's_anions_A": [null, 0.29, 0.3, 0.3, 0.31, 0.31, 0.31, null], "that_offset_in_the_bulk_A": [0.29, 0.29, 0.29, 0.29, 0.29, 0.29, 0.29, 0.29], "states_at_the_Fermi_level_per_eV_and_cation": [0.22, 0.0088, 0.00095, 8.3e-05, 0.00012, 0.0015, 0.016, 0.27], "cations'_mean_Bader_charge_e": [2.19, 2.65, 2.65, 2.65, 2.65, 2.66, 2.64, 2.09]}, "r²SCAN+rVV10_interfaces": {"bottom": {"outermost_cations_to_the_electrode's_first_plane_A": 2.78, "that_plane's_buckling_A": 0.14, "outermost_non-metals'_heights_beyond_those_cations_A": {"O": [1.39, 1.41, 1.48, 1.52, 1.67, 1.68]}, "contacts_from_the_film_to_the_electrode": [{"pair": "O–Ti", "per_nm2": 22.9, "shortest_and_mean_A": [2.07, 2.16]}, {"pair": "Hf–Ti", "per_nm2": 26.7, "shortest_and_mean_A": [2.93, 3.43]}], "Bader_charge_of_the_electrode's_nearer_half_e_per_nm2": 6.34, "outermost_non-metals'_mean_Bader_charges_e": {"O": -1.4}, "search": "PET-MAD relaxed 192 structures, and DFT tried 4. In J/m² over the chosen one they had 0.00, 0.01, 0.04, 0.10 in r²SCAN+rVV10, roughly, and 0.00, 0.03, 0.03, 0.12 on PET-MAD."}, "top": {"outermost_cations_to_the_electrode's_first_plane_A": 2.56, "that_plane's_buckling_A": 0.34, "outermost_non-metals'_heights_beyond_those_cations_A": {"H": [0.51, 1.35, 1.59], "O": [0.24, 0.56, 0.6, 0.96, 0.98, 1.36]}, "contacts_from_the_film_to_the_electrode": [{"pair": "H–Ti", "per_nm2": 7.6, "shortest_and_mean_A": [1.86, 1.99]}, {"pair": "O–Ti", "per_nm2": 12.7, "shortest_and_mean_A": [2.0, 2.14]}, {"pair": "Hf–Ti", "per_nm2": 29.3, "shortest_and_mean_A": [2.82, 3.31]}], "Bader_charge_of_the_electrode's_nearer_half_e_per_nm2": 5.08, "outermost_non-metals'_mean_Bader_charges_e": {"H": -0.73, "O": -1.35}, "search": "PET-MAD relaxed 192 structures, and DFT tried 4. In J/m² over the chosen one they had 0.16, 0.23, 0.00, 0.00 in r²SCAN+rVV10, roughly, and -0.17, -0.16, -0.15, 0.00 on PET-MAD."}}, "r²SCAN+rVV10_structure": {"formula": "O96Hf48H3Ti40N30", "cell_A": [[5.221, 0.0, 0.0], [0.0, 15.035, 0.0], [-1.562, 6.922, 30.009]], "only_these_atoms_are_printed": "those from 0.7 Å inside the outermost cations' planes to 3.7 Å outside", "atoms_x_y_z_A": "Ti 0.81 5.71 -2.87; Ti 3.45 7.23 -2.85; Ti 3.40 4.18 -2.83; Ti 3.43 13.18 -2.78; Ti 0.83 14.77 -2.77; Ti 0.64 2.69 -2.76; Ti 3.33 1.17 -2.75; Ti 0.73 8.70 -2.74; Ti 3.41 10.21 -2.73; Ti 0.80 11.71 -2.73; O 1.73 7.14 -1.68; O 4.34 5.68 -1.67; O 1.63 1.30 -1.52; O 4.09 2.78 -1.48; O 1.48 4.17 -1.41; O 4.10 8.63 -1.39; Hf 2.48 2.68 -0.06; Hf 5.14 10.10 -0.03; Hf 2.56 12.68 -0.02; Hf 5.17 0.13 -0.01; Hf 2.60 7.75 0.05; Hf 5.21 5.09 0.07; O 0.86 11.73 0.67; O 3.46 1.07 0.69; Hf 2.78 0.13 17.47; Hf 0.39 7.74 17.50; Hf 0.17 2.69 17.52; Hf 2.89 10.07 17.54; Hf 0.18 12.76 17.57; Hf 2.99 4.99 17.62; O 4.67 0.84 17.78; H 2.00 1.93 18.05; O 4.36 6.34 18.10; O 1.84 11.67 18.13; O 4.46 11.15 18.50; O 1.73 6.46 18.52; H 3.47 8.55 18.89; O 3.59 13.88 18.90; H 0.90 3.70 19.13; Ti 4.52 0.63 19.87; Ti 1.87 2.10 20.01; Ti 1.83 8.14 20.05; Ti 4.45 9.60 20.07; Ti 1.77 11.13 20.10; Ti 4.42 6.61 20.11; Ti 1.90 14.11 20.14; Ti 4.42 3.60 20.16; Ti 1.81 5.14 20.19; Ti 4.42 12.62 20.21; N 2.74 0.60 21.21; N 0.10 14.14 21.22; N 0.06 5.12 21.22; N 0.12 2.10 21.23; N 2.69 9.62 21.23"}}, "polarised_downwards": {"outcome": "It stays polar, with 101% of the bulk's polarisation across its middle.", "between_the_outermost_cation_planes_A": 17.53, "barriers_at_the_bottom_and_top_eV": {"HSE06's edges on r²SCAN+rVV10's line-up": {"for_electrons": [1.69, 1.61], "for_holes": [4.46, 4.54]}, "r²SCAN+rVV10": {"for_electrons": [1.27, 1.18], "for_holes": [3.71, 3.8]}, "PBEsol": {"for_electrons": [1.12, 1.03], "for_holes": [3.28, 3.37]}, "LDA": {"for_electrons": [1.05, 0.97], "for_holes": [3.26, 3.34]}, "RPBE": {"for_electrons": [1.2, 1.11], "for_holes": [3.37, 3.47]}, "TASK": {"for_electrons": [1.64, 1.53], "for_holes": [4.21, 4.32]}, "PBEsol_on_a_finer_k-mesh": {"for_electrons": [1.11, 1.03], "for_holes": [3.28, 3.37]}, "r²SCAN+rVV10_with_spin": {"for_electrons": [1.27, 1.18], "for_holes": [3.7, 3.8]}}, "upward_field_in_the_film_MV_per_cm": {"r²SCAN+rVV10": -0.5, "PBEsol": -0.5, "LDA": -0.5, "RPBE": -0.5, "TASK": -0.6}, "r²SCAN+rVV10_in_the_middle": {"upward_polarisation_of_its_structure_at_no_field_uC_per_cm2": -55.2, "upward_displacement_field_uC_per_cm2": -55.4, "strain_across_the_film_percent": -0.1}, "r²SCAN+rVV10_cation_planes_from_the_bottom": {"height_A": [0.0, 2.45, 4.98, 7.49, 10.01, 12.52, 15.04, 17.53], "cations'_offset_above_their_layer's_anions_A": [null, -0.29, -0.29, -0.29, -0.29, -0.29, -0.28, null], "that_offset_in_the_bulk_A": [-0.29, -0.29, -0.29, -0.29, -0.29, -0.29, -0.29, -0.29], "states_at_the_Fermi_level_per_eV_and_cation": [0.29, 0.019, 0.0015, 0.00012, 7.3e-05, 0.00077, 0.01, 0.15], "cations'_mean_Bader_charge_e": [1.89, 2.64, 2.65, 2.66, 2.66, 2.65, 2.65, 2.33]}, "r²SCAN+rVV10_interfaces": {"bottom": {"outermost_cations_to_the_electrode's_first_plane_A": 2.59, "that_plane's_buckling_A": 0.25, "outermost_non-metals'_heights_beyond_those_cations_A": {"O": [0.43, 0.59, 0.61, 0.93, 1.1, 1.38]}, "contacts_from_the_film_to_the_electrode": [{"pair": "O–Ti", "per_nm2": 12.7, "shortest_and_mean_A": [1.97, 2.12]}, {"pair": "Hf–Ti", "per_nm2": 28.0, "shortest_and_mean_A": [2.84, 3.3]}], "Bader_charge_of_the_electrode's_nearer_half_e_per_nm2": 4.06, "outermost_non-metals'_mean_Bader_charges_e": {"O": -1.34}, "search": "PET-MAD relaxed 192 structures, and DFT tried 4. In J/m² over the chosen one they had 0.10, 0.14, 0.13, 0.00 in r²SCAN+rVV10, roughly, and -0.28, -0.27, -0.26, 0.00 on PET-MAD."}, "top": {"outermost_cations_to_the_electrode's_first_plane_A": 2.79, "that_plane's_buckling_A": 0.19, "outermost_non-metals'_heights_beyond_those_cations_A": {"H": [0.87, 1.63, 1.7], "O": [1.42, 1.45, 1.5, 1.53, 1.61, 1.63]}, "contacts_from_the_film_to_the_electrode": [{"pair": "H–Ti", "per_nm2": 8.9, "shortest_and_mean_A": [1.81, 2.04]}, {"pair": "O–Ti", "per_nm2": 22.9, "shortest_and_mean_A": [2.09, 2.16]}, {"pair": "Hf–Ti", "per_nm2": 25.5, "shortest_and_mean_A": [2.94, 3.42]}], "Bader_charge_of_the_electrode's_nearer_half_e_per_nm2": 7.77, "outermost_non-metals'_mean_Bader_charges_e": {"H": -0.69, "O": -1.4}, "search": "PET-MAD relaxed 192 structures, and DFT tried 4. In J/m² over the chosen one they had 0.00, 0.07, 0.06, 0.12 in r²SCAN+rVV10, roughly, and 0.00, 0.00, 0.07, 0.10 on PET-MAD."}}, "r²SCAN+rVV10_structure": {"formula": "O96Hf48H3Ti40N30", "cell_A": [[5.221, 0.0, 0.0], [0.0, 15.035, 0.0], [0.735, -5.276, 30.045]], "only_these_atoms_are_printed": "those from 0.7 Å inside the outermost cations' planes to 3.7 Å outside", "atoms_x_y_z_A": "N 3.00 12.45 -3.69; N 0.40 10.90 -3.68; Ti 1.26 6.40 -2.67; Ti 3.82 7.86 -2.66; Ti 1.21 0.40 -2.65; Ti 3.86 4.89 -2.63; Ti 3.82 10.93 -2.62; Ti 3.81 1.90 -2.60; Ti 1.26 12.41 -2.59; Ti 3.89 13.97 -2.56; Ti 1.27 3.37 -2.55; Ti 1.20 9.35 -2.41; O 2.29 11.06 -1.38; O 1.06 13.97 -1.10; O 3.70 3.75 -0.93; O 1.11 3.78 -0.61; O 3.65 13.66 -0.59; O 1.00 9.08 -0.43; Hf 5.15 7.42 -0.16; Hf 2.41 5.23 -0.14; Hf 2.51 0.21 -0.13; Hf 5.02 2.43 -0.03; Hf 2.74 9.84 0.22; Hf 0.07 12.81 0.24; O 1.78 14.15 16.84; Hf 2.61 7.60 17.50; Hf 0.02 5.04 17.50; Hf 2.75 12.49 17.51; Hf 0.08 0.06 17.52; Hf 2.75 2.52 17.57; Hf 0.13 10.10 17.60; H 4.58 11.76 18.41; O 3.82 1.21 18.95; O 1.15 8.50 18.98; O 3.79 4.14 19.03; O 1.25 2.66 19.06; O 1.06 5.63 19.15; O 3.65 7.06 19.16; H 3.75 9.92 19.16; H 3.50 13.37 19.23; Ti 4.56 11.62 20.21; Ti 1.92 10.12 20.25; Ti 4.62 8.62 20.30; Ti 4.66 2.64 20.31; Ti 2.03 1.15 20.32; Ti 4.55 14.71 20.33; Ti 1.94 13.13 20.33; Ti 2.03 4.14 20.35; Ti 1.90 7.13 20.40; Ti 4.55 5.64 20.41"}}, "run_times": ["r²SCAN+rVV10 relaxation of the film's bulk crystal in VASP (12 atoms): 678 s on 32 vCPUs (AMD EPYC).", "r²SCAN+rVV10, PBEsol, LDA, RPBE, TASK band edges of the film's bulk crystal in VASP (12 atoms): 100 s on 32 vCPUs (AMD EPYC).", "HSE06 band edges of the film's bulk crystal in VASP (12 atoms): 1,671 s on 32 vCPUs (AMD EPYC).", "r²SCAN+rVV10 Berry phases and PBEsol optical permittivity of the film's bulk crystal in VASP (12 atoms): 1,045 s on 32 vCPUs (AMD EPYC).", "r²SCAN+rVV10 relaxation of an electrode's bulk crystal in VASP (8 atoms): 752 s on 16 vCPUs (AMD EPYC).", "r²SCAN+rVV10 relaxation and single points of a molecule in VASP (2 atoms): 117 s on 16 vCPUs (AMD EPYC).", "search for an interface's structure with the learned potential PET-MAD, 4 runs (142 to 145 atoms): 451 to 1,173 s each on 32 vCPUs (AMD EPYC, Intel Xeon).", "first relaxation of a capacitor with the learned potential PET-MAD, 18 runs (178 to 217 atoms): 13 to 34 s each on 8 vCPUs (AMD EPYC, Intel Xeon).", "r²SCAN+rVV10 relaxation of a capacitor in VASP, with steps from PET-MAD, 20 runs (178 to 217 atoms): 2,482 to 14,478 s each on 32 vCPUs (AMD EPYC, Intel Xeon).", "r²SCAN+rVV10 single point of a capacitor in VASP, with Bader charges by critic2, 3 runs (214 to 217 atoms): 2,199 to 6,326 s each on 32 vCPUs (AMD EPYC, Intel Xeon).", "PBEsol, LDA, RPBE single points of a capacitor in VASP, 3 runs (214 to 217 atoms): 3,772 to 8,331 s each on 32 vCPUs (AMD EPYC, Intel Xeon).", "PBEsol single point of a capacitor in VASP, 3 runs (214 to 217 atoms): 2,608 to 13,878 s each on 32 vCPUs (Intel Xeon).", "r²SCAN+rVV10 single point of a capacitor with spin in VASP, 3 runs (214 to 217 atoms): 6,841 to 13,960 s each on 32 vCPUs (AMD EPYC).", "TASK single point of a capacitor in VASP, 3 runs (214 to 217 atoms): 2,669 to 7,754 s each on 32 vCPUs (AMD EPYC, Intel Xeon).", "r²SCAN+rVV10 band edges and Berry phase of a crystal that repeats the film's middle in VASP, 3 runs (12 atoms): 77 to 82 s each on 32 vCPUs (AMD EPYC, Intel Xeon)."]}